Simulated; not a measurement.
{"formula": "Ca2Pd3ZnGe4", "space_group": "P-4m2", "property": "orbital make-up of the electronic states", "method": {"name": "r²SCAN, with Löwdin's projections of the states", "program": "our DFT code", "known_error": "In our tests on 61 crystals, our DFT code and VASP agreed within 0.05 eV on a centre and 1 point on a share nine times in ten, but another choice of orbitals often changes a share by 10 to 60% of itself, and typically moves a centre by 0.1 eV, or by 0.3 for an early metal's d and 0.7 for a metal's p."}, "notes": ["Our DFT code projects the states on free atoms' orbitals, made orthogonal by Löwdin's method, and our own script averages over energy, so counts and shares are approximate.", "A shell's centre is the mean energy of the middle 80% of its filled states, over all its element's atoms, and its marks are the means around their 10% and 90% points. Its count includes its share of the bonds, so a formally empty shell has one too.", "In our tests against measurement (in arXiv:1505.05245 and arXiv:2007.11150), r²SCAN put the d states of Zn and Cd 1.6 to 3.2 eV too high.", "Energies are from the Fermi level, and states are counted down to −12 eV, or −17 for Zn 3d, Ge 4s and Ge 4p. A shell may have gaps between its marks, so its centre is a mean and needn't be a level. Weight in a distant band can pull a mark far out, and the centre too.", "Densities of states are of both spins, and are converged to about 5%, except beside narrow peaks and in dips. Those at the Fermi level are averaged over about 0.1 eV, so beside a steep edge they take in its tail.", "The rest of the states lies in shells that aren't named, such as most elements' outer s, or in no orbital, as between the atoms. Most metals' empty p shells aren't projected on, so their neighbours' counts and shares take in part of that weight.", "The empty d shell of Ca is projected on for the shares, and not for the counts.", "The d shell of Ca is wide enough to take in part of the neighbours' states, so its weight at the Fermi level can be too high."], "values": {"filled_shells": {"Pd 4d": {"electrons_per_atom": 9.3, "centre_eV": -3.65, "lower_mark_eV": -5.2, "upper_mark_eV": -1.9}, "Zn 3d": {"electrons_per_atom": 10.0, "centre_eV": -7.5, "lower_mark_eV": -7.7, "upper_mark_eV": -7.3}, "Ge 4s": {"electrons_per_atom": 1.6, "centre_eV": -8.71, "lower_mark_eV": -10.7, "upper_mark_eV": -2.5}, "Ge 4p": {"electrons_per_atom": 3.2, "centre_eV": -3.08, "lower_mark_eV": -6.2, "upper_mark_eV": -0.5}}, "states_at_the_fermi_level_per_eV_per_atom": 0.41, "mean_states_per_eV_per_atom_in_ranges_from_the_fermi_level": {"−1.5 to 0 eV": 0.48, "−0.3 to 0 eV": 0.44, "0 to 0.3 eV": 0.41, "0 to 1.5 eV": 0.32}, "shares_at_the_fermi_level_percent": {"Ge 4p": 49, "Pd 4d": 20, "Ca 3d": 15, "Ge 4s": 7, "the rest": 9}, "states_at_the_fermi_level_per_eV_per_atom_of_its_element": {"Ca 3d": 0.32, "Pd 4d": 0.28, "Zn 3d": 0.018, "Ge 4s": 0.068, "Ge 4p": 0.5}}, "structure": {"cell": {"a": 4.224, "c": 10.531}, "sites": [["Ca", "2g", 0, 0.5, 0.248], ["Pd", "1a", 0, 0, 0], ["Pd", "2g", 0, 0.5, 0.6304], ["Zn", "1b", 0.5, 0.5, 0], ["Ge", "1c", 0.5, 0.5, 0.5], ["Ge", "1d", 0, 0, 0.5], ["Ge", "2g", 0, 0.5, 0.8644]], "relaxed_in": "r²SCAN", "starting_structure": "a calculated one from the Alexandria database"}, "ground_state": {"method": "r²SCAN", "program": "our DFT code", "energy_above_hull_meV_per_atom": 43, "magnetic_order": "none"}, "notes_on_the_results": {"notes": ["Within 1.5 eV of the Fermi level the density of states, per eV and atom and averaged over about 0.1 eV, is highest (0.53) at the lower end of that range. Within 1.5 eV of the Fermi level it is lowest (0.26) at +1.05 eV."]}, "run_times": {"this_property": ["Our DFT code, r²SCAN single point with density of states, 2 runs (10 atoms, 324 k-points, 1,792-point k-mesh for the density of states): 33 to 41 s each on 16 vCPUs (AMD EPYC).", "Of these, the runs added for the analysis of the shells (methods run: r²SCAN) used 8.8 vCPU-minutes.", "Of these, the runs added for the analysis of the Fermi level (methods run: r²SCAN) used 11 vCPU-minutes.", "A calculation may also rest on runs that weren't added for it."]}}